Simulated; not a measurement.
{"formula": "NdNi2Si2", "space_group": "I4/mmm", "property": "plasma frequency and Fermi velocity", "method": {"name": "r²SCAN", "program": "Our DFT code and BoltzTraP2 26.3.1", "known_error": "In our tests on 28 metals, its plasma frequencies missed the measured ones by 13% in the median and were mostly too high, most of all in the magnets Fe and FeSn, at 1.7 and 2.6 times the measured."}, "notes": ["BoltzTraP2 interpolated the bands from 625 irreducible k-points. The sums over the Fermi surface are at 300 K, without spin–orbit coupling. The plasma frequency is Drude's, unscreened. All electrons are taken to have one mean free path λ, which isn't calculated. Correlations that make electrons heavier are left out.", "The remaining notes are on the crystal's structure and ground state.", "Nd is calculated as trivalent, with its 4f electrons held in the core, so their moment and levels are left out. Its PAW file is pslibrary's, regenerated with an added f projector that was set by agreement with VASP."], "structure": {"cell": {"a": 4.035, "c": 9.584}, "sites": [["Nd", "2a", 0, 0, 0], ["Ni", "4d", 0, 0.5, 0.25], ["Si", "4e", 0, 0, 0.368]], "relaxed_in": "r²SCAN", "starting_structure": "a measured one from the Crystallography Open Database"}, "values": {"plasma_frequency_eV": 4.88, "rms_fermi_velocity_1e5_m_per_s": 4.8, "resistivity_times_mean_free_path_1e-16_ohm_m2": 11.0, "lowest_plasma_frequency_eV": 4.49, "highest_plasma_frequency_eV": 5.57, "resistivity_times_mean_free_path_along_best_axis_1e-16_ohm_m2": 9.45, "resistivity_times_mean_free_path_along_worst_axis_1e-16_ohm_m2": 12.0}, "ground_state": {"method": "r²SCAN", "program": "our DFT code", "energy_above_hull_meV_per_atom": 0, "magnetic_order_without_4f_moments": "none"}, "notes_on_the_results": {"notes": ["The plasma frequency is 4.49 eV in the ab plane and 5.57 along c, with a root mean square of 4.88.", "The resistivity times λ is 12.0 × 10⁻¹⁶ Ω m² in the ab plane and 9.45 along c, with a harmonic mean of 11.0."]}, "run_times": {"this_property": ["Our DFT code, r²SCAN single point with band energies, 4 runs (5 atoms, 576 k-points): from 8 s (bands at 100 k-points) to 12 s (bands at 320 k-points) on 4 vCPUs (AMD EPYC), summing to 43 s.", "Our DFT code, r²SCAN single point with band energies (5 atoms, 576 k-points, bands at 625 k-points): 7 s on 16 vCPUs (AMD EPYC).", "BoltzTraP2, band interpolation and Boltzmann transport, 3 runs (5 atoms, 4 bands): from 7 s (264 irreducible k-points) to 10 s (625 irreducible k-points) on 4 vCPUs (AMD EPYC), summing to 26 s.", "Together these used 6.5 vCPU-minutes."]}}